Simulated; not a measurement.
{"formula": "C3H3InO6", "space_group": "P6_3", "property": "refractive index and optical absorption", "method": {"name": "r²SCAN+rVV10 by independent particles, moved to HSE06's gap, without excitons, local fields, phonons or spin–orbit coupling", "program": "dft", "known_error": "In our tests on 54 crystals with direct gaps over 1.2 eV, it missed the refractive index measured below the gap by 3% on average, while Abbe numbers were about a quarter too high, and absorption near the edge was often only half the measured."}, "notes": ["The onsets share the error of HSE06's gap. In our tests on 19 crystals other than halides to which it gave over 6 eV, HSE06 missed the measured gap, mostly an edge of absorption, by 0.65 eV on average, and was usually too narrow.", "The remaining notes are on the crystal's structure and ground state.", "The gap in r²SCAN+rVV10 is typically 20 to 30% too narrow, by our tests."], "structure": {"cell": {"a": 12.521, "c": 6.734}, "sites": [["In", "6c", 0.0199, 0.3458, 0], ["H", "6c", -0.0148, 0.1419, 0.6744], ["H", "6c", 0.2039, 0.6971, 0.788], ["H", "6c", 0.2197, 0.5382, 0.268], ["C", "6c", 0.0802, 0.2182, 0.6601], ["C", "6c", 0.1251, 0.6066, 0.8239], ["C", "6c", 0.2243, 0.7639, 0.2827], ["O", "6c", 0.0196, 0.5775, 0.7601], ["O", "6c", 0.0477, 0.8485, 0.5531], ["O", "6c", 0.1124, 0.3187, 0.7478], ["O", "6c", 0.1469, 0.5374, 0.9313], ["O", "6c", 0.1555, 0.6815, 0.4043], ["O", "6c", 0.1736, 0.3647, 0.1812]], "relaxed_in": "r²SCAN+rVV10", "starting_structure": "a measured one from the Crystallography Open Database"}, "values": {"refractive_index_at_long_wavelengths": 1.58, "electronic_permittivity": 2.5, "refractive_index_at_589_nm": 1.6, "refractive_index_at_589_nm_by_polarisation": {"across c": 1.61, "along c": 1.57}, "birefringence_at_long_wavelengths": 0.047, "birefringence_at_589_nm": 0.048, "abbe_number": 52, "onset_of_direct_absorption_at_1_per_μm_eV": 6.91, "onset_above_band_gap_eV": 0.11, "onset_of_direct_absorption_at_10_per_μm_eV": 7.19, "direct_absorption_at_589_nm_per_μm": 0, "efficiency_of_an_ideal_solar_cell_0.5_μm_thick_by_direct_absorption_percent": 0.0}, "ground_state": {"method": "r²SCAN+rVV10", "program": "dft", "energy_above_hull_meV_per_atom": 130, "magnetic_order": "none"}, "notes_on_the_results": {"notes": ["Every transition is moved up by 1.34 eV, which makes the least direct gap 6.80 eV, as in HSE06. That is also its band gap.", "The transition across r²SCAN+rVV10's least direct gap, at Γ, is forbidden or nearly so: its Kane energy 2|p|²/m is under 0.01 eV. The first transition at that point whose mean Kane energy is 1 eV or more lies 0.62 eV higher.", "The polarisations' onsets lie close together: their spread, from where one reaches 1 per μm to where all do, is 0.03 eV.", "Up to 14 eV, the mean ε₂, smoothed by 0.1 eV, has peaks of 5.3 at 8.4 eV and 2.0 at 11.4 eV."]}, "run_times": {"this_property": ["HSE06 single point with band energies (78 atoms, 12 k-points, bands at 4 k-points): 2.3 min on 32 vCPUs (Intel Xeon).", "r²SCAN+rVV10 single point with independent-particle optics (78 atoms, 45 k-points, 399 bands, k·p interpolation between the k-points): 2.2 min on 16 vCPUs (Intel Xeon).", "r²SCAN+rVV10 single point with independent-particle optics (78 atoms, 45 k-points, 1 k-point for the optics, 135 empty bands): 2.3 min on 16 vCPUs (Intel Xeon).", "Together these used 2.4 vCPU-hours."]}}